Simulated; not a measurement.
{"formula": "RuRh9Pt2", "space_group": "P4/mmm", "property": "Bader charges", "method": {"name": "r²SCAN, with Bader's analysis of the density", "program": "our DFT code", "known_error": "In our tests on over 100 crystals, our DFT code's and VASP's mean charges of an element differed by 0.01 e in the median, and by about 0.3 e at most, in perchlorates, where our DFT code's match a calculation with all the electrons."}, "notes": ["Sites are numbered by element in the order of the structure's list, and are given only where an element's atoms differ by 0.05 e or more.", "A Bader charge is not an oxidation state: in a salt it's usually smaller, and in an alloy it also counts how the atoms share the space.", "Our own script averages the atoms' charges, and gives any maximum of the density on a bond between two like atoms of a non-metal or metalloid to those atoms.", "Electrons between the atoms, as in an electride, count as an atom's unless the density has a maximum there.", "The values leave out spin–orbit coupling."], "values": {"mean_charges_e": {"Ru": 0.24, "Rh": 0.04, "Pt": -0.32}, "charges_of_unlike_sites_e": {"Rh1": -0.04, "Rh2": 0.11, "Rh3": 0.09, "Rh4": 0.01}, "mean_basin_volumes_Å3": {"Ru": 13.4, "Rh": 13.6, "Pt": 15.8}}, "structure": {"cell": {"a": 3.817, "c": 11.492}, "sites": [["Ru", "1a", 0, 0, 0], ["Rh", "1c", 0.5, 0.5, 0], ["Rh", "2e", 0, 0.5, 0.5], ["Rh", "2h", 0.5, 0.5, 0.3305], ["Rh", "4i", 0, 0.5, 0.1621], ["Pt", "2g", 0, 0, 0.3344]], "relaxed_in": "r²SCAN", "starting_structure": "a calculated one from the Alexandria database"}, "ground_state": {"method": "r²SCAN", "program": "our DFT code", "energy_above_hull_meV_per_atom": 7, "magnetic_order": "none"}, "run_times": {"this_property": ["Our DFT code, r²SCAN single point with Bader charges (12 atoms, 486 k-points): 29 s on 4 vCPUs (AMD EPYC)."]}}